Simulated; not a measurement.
{"title": "Selective deposition: HfCp(NMe₂)₃ [(cyclopentadienyl)tris(dimethylamido)hafnium] on a layer of the inhibitor triazole [1,2,4-triazole] on amorphous SiO₂ with 4.1 OH per nm²", "layer": {"each_molecule_binds_by": "triazole + OH* → C₂H₂N₃* + H₂O", "molecules_in_the_full_cell": 5, "molecules_per_nm2": 3.4, "note": "The layer is taken as given here, whether or not it would form and last at a process's temperature."}, "notation": "A star marks what is bound to the surface, and an inhibitor's group is written as its formula in square brackets.", "series": [{"series": "Selective deposition: HfCp(NMe₂)₃ [(cyclopentadienyl)tris(dimethylamido)hafnium] on a layer of triazole [1,2,4-triazole] on each surface", "what_changes": "the surface"}, {"series": "Selective deposition: each precursor on a layer of triazole [1,2,4-triazole] on amorphous SiO₂ with 4.1 OH per nm²", "what_changes": "the precursor"}, {"series": "Selective deposition: HfCp(NMe₂)₃ [(cyclopentadienyl)tris(dimethylamido)hafnium] on a layer of each inhibitor on amorphous SiO₂ with 4.1 OH per nm²", "what_changes": "the inhibitor"}], "method": {"slab": "The slab was cut from a glass that the learned potential PET-MAD-S 1.6 quenched from the melt, and that r²SCAN+rVV10 relaxed to zero stress. Its lower part is held, and the cut bonds there are capped with H or OH. That potential chose which silanols to condense, and annealed the top, and r²SCAN+rVV10 then chose among several forms. Learned potentials proposed the layer's packing. For this record DFT relaxed all but the 34 held atoms of the slab's 126 (Si₂₉C₁₀H₁₇N₁₅O₅₅), in a periodic cell of 12.05 by 12.04 Å at 91° (1.45 nm²) that is 30 Å high. Those atoms and that height are the full layer's.", "dft": "Plane-wave PAW DFT, with a cutoff of 540 eV (around which the plane waves fade out), the Γ point alone, Gaussian smearing of 0.01 eV and a dipole correction. Each gas is one molecule in a box, at the same cutoff. Structures were converged on r²SCAN+rVV10's own forces, to 0.05 eV/Å, or at worst 0.1, unless a doubt says otherwise, by our optimiser, in which a learned potential only chooses the next point. Each energy is then a single point with a search for lower electronic states, magnetic ones included. The values in HSE06-D3(BJ), optB88-vdW, rev-vdW-DF2 and ωB97M-V are such single points on r²SCAN+rVV10's structures, and not those methods' own minima or saddles.", "search": "The structures were proposed by the potential PET-MAD (PET-MAD-S 1.6, learned from r²SCAN without spin), with D3(BJ) added. For binding, the whole precursor was dropped on the layer from up to 32 starts, and the lowest were briefly annealed with the layer. A reaction's own start counts as bound too, unless the potential's way in to it has a hump that would hinder it. A lower start behind such a hump is noted, or listed as a reaction if it binds by over 1.8 eV. Each search's energies count from the lowest, in DFT, of a few forms of the layer alone, among them any lower one that it had itself made. These reactions were searched, unless a note says otherwise: the sort that is fastest on the clean face and up to two others, at the roomiest places that the layer leaves, and the likeliest of a few sorts of attack on the inhibitor. For each, the precursor was lowered into the layer from up to 32 starts, held with its bonds half made, and annealed. The lowest structures were climbed to saddles, or scanned along those bonds. Where the top was low, the precursor was also drawn back out by stages, to look for a higher point on its way in. DFT then converged the best path's top and its products, but didn't follow the path between them. A saddle has a negative curvature in DFT along the reacting bonds, and may have soft unstable motions besides. Where none was reached, the top is a structure that springs held, without the springs' energy, which can lie above or below the true saddle. Where the way in has a top too, the values are for the one whose free energy at 500 K is estimated to be higher, and each rate takes whichever is higher by its own method and temperature. A second learned potential also annealed some of the best structures, and its structure is used where DFT found that clearly lower. Where that had lowered a saddle much, its products were also relaxed from there, and are given if they're clearly lower. A lower pose or path, or another reaction altogether, may exist.", "warnings": "The optimiser's points go through the program's interface for dynamics, which can warn of a trajectory's energy whenever the search jumps to an unrelated structure. A real change of electronic state at a given structure shows against its single point, and is then listed as a doubt.", "states": "All of these are r²SCAN+rVV10's, unless a key names another method. An atom's number is its place in the cell, and a bonded neighbour is any atom within about 1.3 times the sum of the covalent radii, which at a saddle can be a mere contact. Energies count from the surface before the step, with any arriving gas far away. A slab's gap and edges are those of the whole thin slab at its k-points, surface states and underside included, so they aren't the material's own. The dipole is the whole cell's, and is positive where its positive end is on top. The room above a site is the mean distance to the inhibitors' nearest heavy atom from points 1.5, 3 and 4.5 Å above it, each counted up to 6 Å. Positions are those of the precursor and the atoms that hold it, with the vacuum along +z.", "rates": "Rates are by transition-state theory, from each named method's energies on r²SCAN+rVV10's structures, with a value for each temperature. The spread is the range of the methods' logarithms. rev-vdW-DF2 and optB88-vdW are close kin, so their agreement shows little. Gases are ideal, with their translation, rigid rotation, symmetry number and spin. Calculated vibrations are r²SCAN+rVV10's harmonic ones, of the whole molecule and of the surface's light atoms that it engages. A small imaginary one counts as real, and any under 50 cm⁻¹ is raised to that. Estimated vibrations come from a rule of ours, which turns a gas's rigid motions into soft vibrations and is fitted to calculated ones, so their prefactors are only typical ones. On 919 calculated states, most of them outside that fit, it misses the free energy's thermal part by 12% on average (about 13-fold in a rate at 280 °C), and by far more with bulky ligands, so it's shifted to match a like calculated state where there is one. For a bulky precursor that is bonded or reacting on an insulator's layer, that shift instead comes from fits of ours to how tightly its structure is held, made on about 4,000 calculated states. With each face left out in turn, they miss those states' thermal part by 5% on average (about threefold in a rate at 250 °C). They're less sure in the most crowded states, and at a top that is no saddle. Every site is taken to cover 0.2 nm², to match the calculated one, to ignore its neighbours and to trap each molecule that strikes it while it's empty. Desorption follows from that by detailed balance. “At once” marks a constant over kT/h, about 10¹³ s⁻¹, where this theory fails and no spread is given. A reaction's rate is how fast an unreacted site is converted for good, if that were its only reaction. A product can fall back until its by-product leaves, or until a further step uses it up, which is assumed to take a second. Only the time that a site spends unreacted is counted, so a rate can exceed that step's. The rate includes the wait for a molecule, so it can't exceed the collisions, and methods that all reach that limit may still differ on the barrier. Tunnelling, other conformers and a weakly bound molecule's free gliding are left out, so the spread isn't the whole error. These are single steps on an ideal face, and not rates of growth."}, "known_errors": ["This method's transition states missed our check against measurements: r²SCAN+rVV10 put 18 of 19, mostly of small molecules on silicon and metals, lower against the gas than experiments do, and was off by 0.38 eV on average (76% of their mean size, or 3.7 decades in a rate at 250 °C), and rev-vdW-DF2 by 0.30 eV (59%). A second check judged r²SCAN+rVV10's mean errors by pass marks that we fixed beforehand. Its measurements are mostly of small molecules, and its desorptions mostly of weakly bound ones, near 200 K. The 55 free-energy barriers to desorption from metals were 22% off, mostly too high, which passes, but is no better than guessing one value for all (rev-vdW-DF2 was 30% off, mostly too low, and misses). Without Au and Ag r²SCAN+rVV10's error is 32%, which would miss. The 31 on bare oxides and graphite were 18% off, which passes (rev-vdW-DF2 was 29% off, and misses). The 20 prefactors of desorption were 1.5 decades off, mostly too high, which only just passes, but is no better than guessing one value for all. The 16 free-energy barriers to a first reaction on metals were 26% off, mostly too low, which misses (rev-vdW-DF2 was 26% off, mostly too low, and misses). The 14 free-energy barriers to a layer's decomposition on metals were 51% off, mostly too high, which misses, and is no better than guessing one value for all (rev-vdW-DF2 was 50% off, and misses). The worst was four times too high, in a perfect layer that left its fragments no free site, and 3 more layers gave no value. The 10 chances that a precursor reacts at a collision were 4.2 decades off, too high in 8, which misses, and is no better than guessing one value for all (rev-vdW-DF2 was 4.0 decades off, too high in 8, and misses). About half of those references are our estimates from the dose that saturates a face, whereas the calculation is for its best site. The 12 chances that H₂ or CH₄ reacts at a collision with a metal were 1.6 decades off, too high in 12, which passes (rev-vdW-DF2 was 1.0 decades off, too high in 10, and passes). The 43 full layers' densities were 27% off, which misses. On metals the outcome was right for 42 of 43 molecules that react on heating, and 18 of 27 that leave whole, which misses. Another 5 of its slowest cases hadn't ended. No rate was checked for a precursor of Mo, Ru or Hf, on a native oxide, or for any precursor on a layer.", "The layer is one packing in a small periodic cell, on an ideal slab, and a missing molecule repeats in every cell. A real layer has a range of gaps, and boundaries and dirt, and can spread aside to make room. A co-reactant can also change it, as by hydrolysing a silane's remaining ligands. So these numbers don't say whether a real film grows. No barrier in a layer has been checked against a measurement.", "Forty cases on layers were searched again, from another seed and with twice the effort. In r²SCAN+rVV10, 76 bound states moved by 0.06 eV on average (5% of the binding), and three were lower by 0.2 to 0.9 eV. 126 reactions' tops moved by 0.15 eV (13% of their mean distance from the gas's level): 12 were lower by 0.2 to 1.3 eV, and 14 higher by 0.2 to 1.0. So the fastest rate at 250 °C moved over a hundredfold on 17 of 75 faces. Both searches share their potentials and their rules for sites, and can miss the same path.", "Outside the rates, energies are electronic ones, extrapolated to no smearing, with no zero-point, thermal or entropy terms and no spin–orbit coupling. They hold for this slab and coverage, and the slab's size wasn't varied for this case.", "These are calculated steps on ideal slabs, and no forecast of whether or where a film grows, even where the methods agree. A rule that we built on such steps called 22 of 50 published cases of selective deposition rightly (44%), where always saying “no selectivity” gets 25.", "The SiO₂ slab isn't in its lowest form. The values here count from the slab as it was prepared, unless they say otherwise."], "doubts": ["This is one patch of 1.5 nm² of one glass, whose sites differ from each other and from other patches'. It has strained small rings, and hollows about 5 Å deep."], "on_the_full_layer": {"the_layer_alone": {"room_above_the_roomiest_site_Å": 3.5, "gap_eV": {"r²SCAN+rVV10": 4.94, "HSE06-D3(BJ)": 5.72}, "band_edges_from_the_vacuum_eV": {"r²SCAN+rVV10": {"highest_filled": -7.38, "lowest_empty": -2.45}, "HSE06-D3(BJ)": {"highest_filled": -7.94, "lowest_empty": -2.21}}, "dipole_e_Å": -0.99}, "binding": {"value": {"quantity": "adsorption energy of the whole precursor, which is negative where it binds", "eV": {"r²SCAN+rVV10": -0.91, "HSE06-D3(BJ)": -0.89, "optB88-vdW": -1.15, "rev-vdW-DF2": -0.78, "ωB97M-V": -1.03}, "agreement": "The slab's 5 methods with dispersion agree on the sign, and span 0.37 eV, or 41% of r²SCAN+rVV10's value."}, "held_by": "no bond or hydrogen bond, going by distances", "shortest_distances_Å": {"its N to an inhibitor's H": 2.38}, "height_of_its_Hf_above_the_undisturbed_layer's_highest_heavy_atom_Å": 1.8, "bader_charge_of_the_bound_molecule_e": 0.04}, "reactions": [{"sort": "exchange of its NMe₂ with the face's O–H", "equation": "O–H* + HfCp(NMe₂)₃ → O–Hf(C₅H₅)(NMe₂)₂* + HNMe₂"}, {"sort": "an attack at the N that anchors the inhibitor, with a ligand going to the face's Si", "equation": "[C₂H₂N₃]* + HfCp(NMe₂)₃ → NMe₂* + [C₂H₂N₃]Hf(C₅H₅)(NMe₂)₂"}], "not_searched": ["The clean face's reaction O–H* + HfCp(NMe₂)₃ → O–Hf(NMe₂)₃* + CpH wasn't searched here."], "rates": {"celsius": [150, 250, 350], "gas_pressure_Pa": 10, "log10_collisions_with_a_site_per_second": [4.1, 4.1, 4.0], "the_whole_molecule": {"vibrations": "estimated", "entropy_of_adsorption_J_per_mol_K_at_250_C_and_1_bar": -215, "desorption": {"log10_prefactor_per_second_at_250_C": 19.1, "arrhenius_activation_energy_eV_at_250_C": {"r²SCAN+rVV10": 0.8, "rev-vdW-DF2": 0.67, "optB88-vdW": 1.03, "HSE06-D3(BJ)": 0.78, "ωB97M-V": 0.92}, "log10_rate_constant_per_second": {"r²SCAN+rVV10": [9.6, 11.4, 12.7], "rev-vdW-DF2": [11.1, 12.7, "at once"], "optB88-vdW": [6.8, 9.1, 10.7], "HSE06-D3(BJ)": [9.8, 11.6, 12.8], "ωB97M-V": [8.1, 10.3, 11.7], "spread": [4.3, 3.6, null]}}, "log10_share_of_sites_taken_if_it_did_not_react": {"r²SCAN+rVV10": [-5.5, -7.4, -8.6], "rev-vdW-DF2": [-7.0, -8.6, -9.6], "optB88-vdW": [-2.6, -5.1, -6.7], "HSE06-D3(BJ)": [-5.7, -7.5, -8.8], "ωB97M-V": [-4.0, -6.2, -7.6], "spread": [4.4, 3.5, 2.9]}}, "reactions": [{"equation": "O–H* + HfCp(NMe₂)₃ → O–Hf(C₅H₅)(NMe₂)₂* + HNMe₂"}, {"equation": "[C₂H₂N₃]* + HfCp(NMe₂)₃ → NMe₂* + [C₂H₂N₃]Hf(C₅H₅)(NMe₂)₂, where the inhibitor's group is in square brackets", "vibrations": "calculated and estimated", "over_its_transition_state_from_the_bound_molecule": {"log10_prefactor_per_second_at_250_C": 11.2, "arrhenius_activation_energy_eV_at_250_C": {"r²SCAN+rVV10": 0.37, "rev-vdW-DF2": 0.41, "optB88-vdW": 0.38, "HSE06-D3(BJ)": 0.44, "ωB97M-V": 0.3}, "log10_rate_constant_per_second": {"r²SCAN+rVV10": [6.8, 7.6, 8.2], "rev-vdW-DF2": [6.3, 7.2, 7.9], "optB88-vdW": [6.7, 7.6, 8.1], "HSE06-D3(BJ)": [5.9, 6.9, 7.6], "ωB97M-V": [7.6, 8.3, 8.8], "spread": [1.7, 1.4, 1.2]}}, "log10_reverse_rate_constant_per_second": {"r²SCAN+rVV10": [8.6, 9.8, 10.6], "rev-vdW-DF2": [9.0, 10.1, 10.9], "optB88-vdW": [9.6, 10.6, 11.3], "HSE06-D3(BJ)": [8.5, 9.8, 10.6], "ωB97M-V": [7.9, 9.3, 10.2], "spread": [1.7, 1.3, 1.1]}, "desorption_of_its_by_product": "at once", "log10_chance_that_a_colliding_molecule_reacts_before_it_leaves": {"r²SCAN+rVV10": [-2.8, -3.8, -4.4], "rev-vdW-DF2": [-4.8, -5.4, -5.8], "optB88-vdW": [-0.3, -1.6, -2.6], "HSE06-D3(BJ)": [-3.9, -4.7, -5.2], "ωB97M-V": [-0.6, -1.9, -2.9], "spread": [4.5, 3.8, 3.2]}, "log10_rate_per_site_per_second_if_it_were_the_only_reaction": {"r²SCAN+rVV10": [1.3, 0.3, -0.4], "rev-vdW-DF2": [-0.7, -1.3, -1.8], "optB88-vdW": [3.8, 2.5, 1.4], "HSE06-D3(BJ)": [0.3, -0.6, -1.1], "ωB97M-V": [3.5, 2.1, 1.2], "spread": [4.5, 3.8, 3.2]}}]}}, "on_the_layer_with_one_molecule_missing": {"the_layer_alone": {"room_above_the_roomiest_site_Å": 3.7, "gap_eV": {"r²SCAN+rVV10": 4.97, "HSE06-D3(BJ)": 5.82}, "band_edges_from_the_vacuum_eV": {"r²SCAN+rVV10": {"highest_filled": -7.25, "lowest_empty": -2.28}, "HSE06-D3(BJ)": {"highest_filled": -7.86, "lowest_empty": -2.05}}, "dipole_e_Å": -0.84}, "binding": {"value": {"quantity": "adsorption energy of the whole precursor, which is negative where it binds", "eV": {"r²SCAN+rVV10": -0.93, "HSE06-D3(BJ)": -0.98, "optB88-vdW": -1.18, "rev-vdW-DF2": -0.86, "ωB97M-V": -1.04}, "agreement": "The slab's 5 methods with dispersion agree on the sign, and span 0.32 eV, or 34% of r²SCAN+rVV10's value."}, "held_by": "no bond or hydrogen bond, going by distances", "shortest_distances_Å": {"its Hf to an inhibitor's H": 3.18}, "height_of_its_Hf_above_the_undisturbed_layer's_highest_heavy_atom_Å": 1.7, "bader_charge_of_the_bound_molecule_e": 0.04}, "reactions": [{"sort": "exchange of its NMe₂ with the face's O–H", "equation": "O–H* + HfCp(NMe₂)₃ → O–Hf(C₅H₅)(NMe₂)₂* + HNMe₂"}, {"sort": "an attack at the N that anchors the inhibitor, with a ligand going to the face's Si", "equation": "[C₂H₂N₃]* + HfCp(NMe₂)₃ → NMe₂* + [C₂H₂N₃]Hf(C₅H₅)(NMe₂)₂"}], "not_searched": ["The clean face's reaction O–H* + HfCp(NMe₂)₃ → O–Hf(NMe₂)₃* + CpH wasn't searched here."], "rates": {"celsius": [150, 250, 350], "gas_pressure_Pa": 10, "log10_collisions_with_a_site_per_second": [4.1, 4.1, 4.0], "the_whole_molecule": {"vibrations": "estimated", "entropy_of_adsorption_J_per_mol_K_at_250_C_and_1_bar": -215, "desorption": {"log10_prefactor_per_second_at_250_C": 19.1, "arrhenius_activation_energy_eV_at_250_C": {"r²SCAN+rVV10": 0.82, "rev-vdW-DF2": 0.75, "optB88-vdW": 1.07, "HSE06-D3(BJ)": 0.87, "ωB97M-V": 0.93}, "log10_rate_constant_per_second": {"r²SCAN+rVV10": [9.4, 11.3, 12.5], "rev-vdW-DF2": [10.2, 11.9, 13.1], "optB88-vdW": [6.3, 8.8, 10.4], "HSE06-D3(BJ)": [8.7, 10.7, 12.1], "ωB97M-V": [8.0, 10.2, 11.6], "spread": [3.9, 3.1, 2.7]}}, "log10_share_of_sites_taken_if_it_did_not_react": {"r²SCAN+rVV10": [-5.3, -7.2, -8.5], "rev-vdW-DF2": [-6.1, -7.9, -9.0], "optB88-vdW": [-2.2, -4.7, -6.4], "HSE06-D3(BJ)": [-4.6, -6.7, -8.0], "ωB97M-V": [-3.9, -6.1, -7.6], "spread": [3.9, 3.2, 2.6]}}, "reactions": [{"equation": "O–H* + HfCp(NMe₂)₃ → O–Hf(C₅H₅)(NMe₂)₂* + HNMe₂"}, {"equation": "[C₂H₂N₃]* + HfCp(NMe₂)₃ → NMe₂* + [C₂H₂N₃]Hf(C₅H₅)(NMe₂)₂, where the inhibitor's group is in square brackets", "vibrations": "calculated and estimated", "over_its_transition_state_from_the_bound_molecule": {"log10_prefactor_per_second_at_250_C": 11.3, "log10_rate_constant_per_second": {"r²SCAN+rVV10": [3.7, 5.1, 6.1], "rev-vdW-DF2": [3.1, 4.7, 5.7], "optB88-vdW": [3.4, 4.9, 5.9], "HSE06-D3(BJ)": [2.5, 4.2, 5.3], "ωB97M-V": [4.1, 5.5, 6.4], "spread": [1.6, 1.3, 1.1]}}, "log10_rate_per_site_per_second_if_it_were_the_only_reaction": {"r²SCAN+rVV10": [-1.6, -2.0, -2.3], "rev-vdW-DF2": [-3.0, -3.2, -3.3], "optB88-vdW": [1.1, 0.1, -0.5], "HSE06-D3(BJ)": [-2.1, -2.5, -2.7], "ωB97M-V": [0.2, -0.6, -1.2], "spread": [4.1, 3.3, 2.8]}}]}}, "run_times": ["annealing of the layer with the learned potential PET-MAD and D3(BJ), 2 runs (121 to 126 atoms): 501 to 677 s each on 16 vCPUs (AMD EPYC).", "search for the precursor's poses on the layer with the learned potential PET-MAD and D3(BJ), 2 runs (159 to 164 atoms): 1,161 to 1,297 s each on 16 vCPUs (AMD EPYC).", "search for the precursor's reaction in the layer with the learned potential PET-MAD and D3(BJ), 4 runs (159 to 164 atoms): 2,606 to 4,378 s each on 16 vCPUs (AMD EPYC, Intel Xeon).", "r²SCAN+rVV10 relaxation of a molecule in the DFT code, with the learned potential PET-MAD choosing the steps, 3 runs (36 to 38 atoms): 62 to 84 s each on 16 vCPUs (AMD EPYC).", "r²SCAN+rVV10 single point of a molecule in the DFT code, with a search for lower electronic states, 3 runs (36 to 38 atoms): 49 to 83 s each on 16 vCPUs (AMD EPYC).", "r²SCAN+rVV10 relaxation, with the learned potential PET-MAD choosing the steps, 25 runs (121 to 164 atoms): 44 to 451 s each on 16 vCPUs (AMD EPYC, Intel Xeon).", "anneals by molecular dynamics, and relaxations with a learned potential, and not DFT, 6 runs (159 to 164 atoms): 132 to 203 s each on one shared H100.", "r²SCAN+rVV10 single point, with a search for lower electronic states, 16 runs (121 to 164 atoms): 52 to 386 s each on 16 vCPUs (AMD EPYC, Intel Xeon).", "r²SCAN+rVV10 search for a saddle in the DFT code, with the learned potential PET-MAD choosing the steps, 6 runs (159 to 164 atoms): 174 to 539 s each on 16 vCPUs (AMD EPYC, Intel Xeon).", "r²SCAN+rVV10 relaxation of a molecule in the DFT code, with the learned potential PET-MAD choosing the steps (10 atoms): 20 s on 8 vCPUs (AMD EPYC).", "r²SCAN+rVV10 single point of a molecule in the DFT code, with a search for lower electronic states (10 atoms): 21 s on 8 vCPUs (AMD EPYC).", "search for a free molecule's chelates with the learned potential PET-MAD and D3(BJ), 4 runs (36 atoms): 193 to 324 s each on 8 vCPUs (AMD EPYC).", "rev-vdW-DF2 single point, with a search for lower electronic states, 2 runs (121 to 126 atoms): 61 to 136 s each on 16 vCPUs (Intel Xeon).", "optB88-vdW single point, with a search for lower electronic states, 2 runs (121 to 126 atoms): 157 to 352 s each on 16 vCPUs (Intel Xeon).", "HSE06-D3(BJ) single point, with a search for lower electronic states, 2 runs (121 to 126 atoms): 341 to 695 s each on 16 vCPUs (Intel Xeon).", "ωB97M-V single point, with a search for lower electronic states, 2 runs (121 to 126 atoms): 894 to 1,975 s each on 16 vCPUs (Intel Xeon).", "rev-vdW-DF2 single point of a molecule in the DFT code, with a search for lower electronic states, 3 runs (36 to 38 atoms): 25 to 233 s each on 16 vCPUs (AMD EPYC, Intel Xeon).", "optB88-vdW single point of a molecule in the DFT code, with a search for lower electronic states, 3 runs (36 to 38 atoms): 33 to 133 s each on 16 vCPUs (AMD EPYC, Intel Xeon).", "HSE06-D3(BJ) single point of a molecule in the DFT code, with a search for lower electronic states (38 atoms): 15 s on one H200.", "ωB97M-V single point of a molecule in the DFT code, with a search for lower electronic states (38 atoms): 43 s on one H200.", "rev-vdW-DF2 single point of a molecule in the DFT code, with a search for lower electronic states (10 atoms): 14 s on 8 vCPUs (AMD EPYC).", "optB88-vdW single point of a molecule in the DFT code, with a search for lower electronic states (10 atoms): 15 s on 8 vCPUs (AMD EPYC).", "HSE06-D3(BJ) single point of a molecule in the DFT code, with a search for lower electronic states (10 atoms): 18 s on 8 vCPUs (AMD EPYC).", "ωB97M-V single point of a molecule in the DFT code, with a search for lower electronic states (10 atoms): 42 s on 8 vCPUs (AMD EPYC).", "HSE06-D3(BJ) single point of a molecule in the DFT code, with a search for lower electronic states, 2 runs (36 atoms): 148 to 277 s each on 16 vCPUs (Intel Xeon).", "ωB97M-V single point of a molecule in the DFT code, with a search for lower electronic states, 2 runs (36 atoms): 175 to 176 s each on 16 vCPUs (AMD EPYC).", "rev-vdW-DF2 single points on 7 structures in the DFT code, with a search for lower electronic states, 2 runs (159 to 164 atoms): 445 to 523 s each on 16 vCPUs (AMD EPYC, Intel Xeon).", "optB88-vdW single points on 7 structures in the DFT code, with a search for lower electronic states, 2 runs (159 to 164 atoms): 1,030 to 1,655 s each on 16 vCPUs (Intel Xeon).", "HSE06-D3(BJ) single points on 7 structures in the DFT code, with a search for lower electronic states, 2 runs (159 to 164 atoms): 4,845 to 5,812 s each on 16 vCPUs (Intel Xeon).", "ωB97M-V single points on 7 structures in the DFT code, with a search for lower electronic states, 2 runs (159 to 164 atoms): 10,555 to 18,405 s each on 16 vCPUs (Intel Xeon).", "r²SCAN+rVV10 force constants by finite differences in the DFT code, 9 runs (38 to 164 atoms): 125 to 3,185 s each on 16 vCPUs (AMD EPYC, Intel Xeon)."]}